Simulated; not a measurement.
{"formula": "CaLa2Cu", "space_group": "Cmcm", "property": "electric field gradients and quadrupole couplings", "method": {"name": "r²SCAN", "program": "our DFT code", "known_error": "In our tests on 74 crystals, 83 quadrupole couplings of various elements lay typically 10% from the measured ones, and within 25% four times in five, though small ones can be far off."}, "notes": ["The gradients are for atoms at rest. Vzz is the tensor's principal value of largest size. A coupling is the size of eQVzz/h, for the isotope's tabulated quadrupole moment Q (Stone, IAEA, INDC(NDS)-0833, 2021)."], "caution": "Some of these results are doubtful; see the notes after them.", "structure": {"cell": {"a": 5.06, "b": 12.254, "c": 8.078}, "sites": [["Ca", "4c", 0, 0.0453, 0.25], ["La", "8f", 0, 0.3477, 0.0346], ["Cu", "4c", 0, 0.7938, 0.25]], "relaxed_in": "r²SCAN", "starting_structure": "a calculated one from the Alexandria database"}, "values": {"sites": {"Ca": {"Vzz_1e21_V_per_m2": -1.78, "asymmetry": 0.87, "isotope": "43Ca", "quadrupole_coupling_size_MHz": 1.76, "highest_NQR_line_MHz": 0.346}, "La": {"Vzz_1e21_V_per_m2": 4.97, "asymmetry": 0.66, "isotope": "139La", "quadrupole_coupling_size_MHz": 24.8, "highest_NQR_line_MHz": 5.06}, "Cu": {"Vzz_1e21_V_per_m2": -2.88, "asymmetry": 0.49, "Vzz_axis": "along a", "isotope": "63Cu", "quadrupole_coupling_size_MHz": 15.3, "highest_NQR_line_MHz": 7.97}}}, "ground_state": {"method": "r²SCAN", "program": "our DFT code", "energy_above_hull_meV_per_atom": 63, "magnetic_order": "none"}, "repeats": [{"of": "a calculation of field gradients", "report": ["Electric field gradients at Cu, by VASP in r²SCAN, for the crystal at rest. Vzz is the tensor's principal value of largest size, in 10²¹ V/m², and η its asymmetry. C_Q is the size of eQVzz/h, for ⁶³Cu, which has spin 3/2 and Q = −220 mb. Every atom is held where it was in our DFT code's calculation of the field gradients.", "Cu: Vzz = −2.80 along a and η = 0.47, so ⁶³Cu has C_Q = 14.9 MHz and its NQR line at 7.71 MHz.", "Vzz at other sites: Ca −1.71 (with η = 0.88, so of unsure sign), La +5.15.", "In our tests in r²SCAN, gradients of over 10²¹ V/m² differed between the two codes by 2.5% in the median, and by 14% or more at one site in ten.", "The number of sites follows from the structure, which the repeat holds, so it isn't checked."]}], "notes_on_the_results": {"notes": ["By Löwdin's projections, Cu's d orbitals hold 9.67 electrons, and dxy + dx²−y² − (dxz + dyz)/2 − dz² is 0.00, with z along the axis of Vzz. These counts move charge from anions to cations, so they compare only between sites with like neighbours, and to about 0.03 electron. A positive imbalance makes Vzz more positive, but uneven p orbitals, which aren't counted, often outweigh it.", "At Ca and La, a coarser mesh of k-points may change the gradient by up to a quarter, or by 0.04 × 10²¹ V/m² where it is small.", "Where the asymmetry is near 1, Vzz's sign and axis say little."]}, "run_times": {"this_property": ["Our DFT code, r²SCAN single point with electric field gradients, 2 runs (8 atoms): 14 s (800 k-points) and 17 s (1,600 k-points) on 16 vCPUs.", "Our DFT code, r²SCAN single point (8 atoms, 360 k-points): 72 s on 4 vCPUs (Intel Xeon).", "Together these used 13 vCPU-minutes."]}}